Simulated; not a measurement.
{"material": "amorphous SiO₂/largely crystalline HfO₂ with an oxide layer of 75% La and 25% Mg", "family": "dipole layers between amorphous silica and largely crystalline hafnia", "design": {"dopant": "La", "codopant": "Mg", "share": 25}, "added_cations_1e14_per_cm2": {"La": 5.44, "Mg": 1.81}, "method": "Learned potentials made this structure. NEP89 quenched the two films, and PET-MAD relaxed them, and then, with every mass set to 25 u, melted the middle of the stack at 5000 K, held it at 3200 K for 4.5 ps, cooled it to 1400 K in 9 ps and then to 100 K, and relaxed it. r²SCAN at 500 eV (PAW, Γ point, dipole correction) then relaxed it for up to 12 steps, towards 0.12 eV/Å. Atoms tagged 0 stayed where the potentials put them, and those tagged 2 moved as one body. The undoped stacks' and crystalline oxides' values were calculated beforehand in the DFT code, with the same PAW files. A threshold shift is the vacuum step of a blank, which is the same stack with a layer of HfO₂, less this stack's.", "check_against_measurements": "This method missed its check: for six elements, differences between mean shifts were 0.32 V off, where 0.25 was allowed and predicting no change gives 0.44. That supports a large change's direction, and not its size. The other quantities are unchecked.", "limits": "There is no silicon channel, gate metal or fixed charge, and the layer was put at the interface by hand. The potentials have no explicit long-range electrostatics. PET-MAD's energies favour large dipoles more than r²SCAN's do, so it probably exaggerates differences between layers. The slab's free faces can set its gap. The melt's height is fixed by an assumed volume for each oxide, which the added thickness mostly repeats.", "note": "This is one small glass. Its step scatters from glass to glass by 0.6 to 1.2 V, depending on the layer, so only the mean of many is a prediction. A state's shares are as the DFT code divides it among the atoms, and another division would give other shares.", "zero_of_the_shifts": "The blank only adds HfO₂ to HfO₂, which should shift nothing, yet its vacuum step lies 0.26 ± 0.05 V from that of the stack with no layer, for an unknown cause. So the zero of these shifts is unsure by about that much, and those from the blank were mostly more negative than the measured ones.", "threshold_shift_of_all_cells_V": {"mean": -0.544, "standard_error": 0.069, "cells": 126, "mean_from_the_stack_with_no_layer": -0.279}, "r2SCAN": {"vacuum_step_hafnia_less_silica_eV": -0.414, "slab_gap_eV": 4.219, "highest_filled_state_shares": {"Si": 0.0, "O": 0.95, "Hf": 0.04, "Mg": 0.0, "La": 0.01}, "lowest_empty_state_shares": {"Si": 0.04, "O": 0.43, "Hf": 0.19, "Mg": 0.01, "La": 0.33}, "threshold_shift_V": -0.547, "largest_force_left_eV_per_angstrom": 0.078, "dopants": {"La": {"effective_coordination_number": 4.91, "oxygen_bond_angstrom": 2.376, "share_of_its_oxygens_on_Si": 0.38, "share_of_its_oxygens_on_Hf": 0.62}, "Mg": {"effective_coordination_number": 4.17, "oxygen_bond_angstrom": 2.022, "share_of_its_oxygens_on_Si": 0.43, "share_of_its_oxygens_on_Hf": 0.14}}, "Si_O_Si_bridges": 43, "oxygens_on_one_Si": 10, "O_O_bonds": 0}, "structure_from_the_learned_potentials": {"cell_angstrom": [10.5, 10.5, 29.0], "elements": "Si O Si O O Si Si O Si O O O O Si O Si O O O O Si O Si O O Si Si Si O O O O Si O O Si O O O Si O O O Si O Si O O O O O O O Si Si O O O O O O O Si Si Si O Si O O Si O O Hf Hf Hf Hf Hf O O O Hf Hf O Hf Hf O O O O O O Hf O O O O O O Hf Hf O Hf O O O O O O Hf O O O Hf O Hf O Hf Hf O O O O O Hf O Hf O O O O O Hf Hf O Hf Hf O O O O O O O O O O O Mg La O Mg O La O La La O O La La O O O", "tags": "1111001010010000000001011110000101010010101000101011001100011111111100112221222221112211211212121111121211121212221211212212121212211221211121221111111111111111111", "positions_angstrom": [[6.893, 4.72, 9.082], [5.336, 6.922, 13.565], [0.964, 0.724, 12.952], [0.786, 1.933, 14.034], [0.617, 8.298, 5.742], [5.634, 7.336, 8.423], [4.221, 4.027, 10.785], [6.863, 6.361, 8.872], [9.051, 4.721, 14.562], [8.092, 10.269, 7.819], [0.619, 5.64, 5.878], [4.987, 8.025, 9.742], [3.835, 1.949, 5.252], [0.667, 4.243, 6.708], [4.625, 6.351, 7.597], [8.202, 0.136, 6.224], [4.425, 3.103, 7.494], [7.179, 9.641, 5.412], [0.771, 4.534, 8.306], [8.822, 2.155, 8.453], [4.677, 1.736, 8.332], [5.418, 4.2, 9.681], [8.435, 2.931, 7.086], [2.471, 8.855, 9.59], [9.491, 6.291, 14.538], [4.007, 6.535, 12.791], [3.496, 1.23, 11.06], [1.352, 7.004, 6.338], [7.817, 1.752, 6.101], [5.42, 7.312, 5.251], [9.778, 3.491, 6.386], [10.368, 8.306, 9.802], [3.579, 0.453, 5.895], [7.557, 1.572, 12.861], [2.006, 3.444, 6.275], [3.763, 8.714, 10.563], [9.753, 10.49, 5.744], [1.272, 7.04, 7.972], [4.133, 10.231, 11.133], [5.799, 8.831, 5.817], [4.417, 2.536, 11.653], [2.869, 7.014, 5.79], [2.086, 1.277, 11.824], [7.788, 0.97, 8.867], [6.238, 1.427, 8.656], [0.658, 9.84, 6.24], [7.891, 4.27, 10.294], [2.009, 0.063, 5.685], [1.188, 6.198, 10.487], [0.725, 9.852, 7.849], [8.042, 0.548, 10.404], [7.658, 4.447, 15.327], [3.978, 0.544, 7.473], [3.627, 3.347, 6.098], [0.004, 7.219, 11.008], [1.649, 9.988, 13.765], [5.976, 8.555, 7.41], [4.214, 4.76, 5.499], [7.401, 4.099, 7.609], [3.488, 7.77, 11.834], [2.692, 6.14, 13.684], [3.603, 1.729, 9.541], [9.099, 4.655, 11.326], [1.187, 4.686, 9.883], [8.396, 0.479, 12.017], [4.344, 5.172, 11.899], [1.099, 8.52, 8.778], [10.5, 3.986, 10.79], [4.566, 9.791, 5.334], [4.319, 6.324, 5.994], [10.044, 0.568, 12.179], [2.69, 4.104, 10.196], [6.898, 4.48, 22.218], [9.486, 2.726, 23.316], [4.235, 9.729, 23.309], [2.583, 4.764, 18.327], [9.488, 9.726, 23.314], [8.339, 0.98, 23.742], [5.489, 6.227, 21.733], [2.767, 6.228, 21.929], [1.652, 4.479, 22.22], [5.436, 6.059, 19.577], [9.464, 2.785, 17.807], [0.12, 2.77, 19.653], [9.485, 6.225, 23.316], [5.529, 4.482, 23.693], [1.611, 2.913, 18.262], [1.283, 6.325, 17.981], [0.279, 7.981, 23.682], [4.22, 4.315, 19.457], [5.506, 0.398, 14.534], [1.652, 7.98, 22.212], [1.412, 7.973, 20.034], [8.337, 4.479, 23.744], [1.792, 1.199, 16.396], [0.278, 4.475, 23.69], [6.468, 5.711, 17.874], [1.402, 1.066, 20.095], [2.434, 8.109, 18.092], [2.63, 1.04, 18.428], [6.71, 0.996, 20.017], [6.901, 7.974, 22.214], [3.787, 6.678, 18.646], [2.765, 2.731, 21.932], [8.718, 1.053, 15.95], [4.118, 0.996, 19.946], [2.537, 8.317, 16.098], [0.24, 2.721, 21.734], [5.334, 2.584, 19.513], [8.019, 6.225, 21.922], [6.219, 7.974, 19.854], [5.486, 2.737, 21.733], [6.902, 0.979, 22.214], [2.764, 9.73, 21.921], [10.405, 9.702, 19.614], [5.528, 0.981, 23.681], [8.095, 0.968, 18.119], [5.418, 9.898, 19.52], [8.339, 7.972, 23.742], [9.378, 1.073, 19.737], [8.014, 2.731, 21.928], [3.088, 7.983, 23.739], [9.155, 6.015, 17.951], [4.235, 2.731, 23.319], [9.334, 7.969, 19.749], [1.649, 0.979, 22.215], [9.218, 9.816, 17.939], [3.088, 0.978, 23.74], [3.88, 9.644, 18.171], [0.237, 9.73, 21.729], [5.529, 7.98, 23.685], [8.084, 4.413, 18.413], [10.442, 2.019, 16.005], [3.088, 4.482, 23.749], [4.237, 6.23, 23.318], [10.446, 6.3, 19.595], [5.488, 9.725, 21.726], [9.389, 4.422, 19.928], [6.82, 2.755, 17.988], [6.726, 4.417, 20.073], [0.244, 6.224, 21.735], [1.407, 4.612, 20.093], [0.279, 0.974, 23.688], [8.011, 9.726, 21.932], [7.961, 9.587, 12.742], [4.435, 3.024, 14.389], [6.582, 10.095, 17.896], [7.454, 10.474, 14.666], [5.462, 3.847, 16.223], [0.231, 7.917, 12.396], [5.697, 1.931, 13.31], [7.668, 8.585, 15.352], [1.007, 7.692, 14.46], [9.148, 6.297, 11.175], [2.375, 3.88, 14.369], [7.608, 7.454, 13.457], [4.264, 2.172, 17.729], [3.168, 4.577, 16.406], [3.571, 10.352, 15.405], [7.852, 7.967, 17.554], [1.342, 9.835, 18.216], [8.858, 4.356, 12.902], [10.316, 3.908, 15.251]]}, "structure_after_r2SCAN": {"cell_angstrom": [10.5, 10.5, 29.0], "elements": "Si O Si O O Si Si O Si O O O O Si O Si O O O O Si O Si O O Si Si Si O O O O Si O O Si O O O Si O O O Si O Si O O O O O O O Si Si O O O O O O O Si Si Si O Si O O Si O O Hf Hf Hf Hf Hf O O O Hf Hf O Hf Hf O O O O O O Hf O O O O O O Hf Hf O Hf O O O O O O Hf O O O Hf O Hf O Hf Hf O O O O O Hf O Hf O O O O O Hf Hf O Hf Hf O O O O O O O O O O O Mg La O Mg O La O La La O O La La O O O", "tags": "1111001010010000000001011110000101010010101000101011001100011111111100112221222221112211211212121111121211121212221211212212121212211221211121221111111111111111111", "positions_angstrom": [[6.912, 4.73, 9.074], [5.356, 6.664, 13.715], [0.944, 0.853, 12.805], [0.581, 2.127, 13.739], [0.617, 8.298, 5.742], [5.634, 7.336, 8.423], [4.248, 4.075, 10.701], [6.863, 6.361, 8.872], [9.214, 5.045, 14.471], [8.092, 10.269, 7.819], [0.619, 5.64, 5.878], [4.986, 8.048, 9.719], [3.835, 1.949, 5.252], [0.667, 4.243, 6.708], [4.625, 6.351, 7.597], [8.202, 0.136, 6.224], [4.425, 3.103, 7.494], [7.179, 9.641, 5.412], [0.771, 4.534, 8.306], [8.822, 2.155, 8.453], [4.677, 1.736, 8.332], [5.445, 4.176, 9.599], [8.435, 2.931, 7.086], [2.464, 8.828, 9.646], [9.566, 6.608, 14.299], [4.075, 6.502, 12.768], [3.557, 1.288, 11.031], [1.352, 7.004, 6.338], [7.817, 1.752, 6.101], [5.42, 7.312, 5.251], [9.778, 3.491, 6.386], [10.341, 8.306, 9.742], [3.579, 0.453, 5.895], [7.726, 1.717, 12.711], [2.006, 3.444, 6.275], [3.796, 8.748, 10.578], [9.753, 10.49, 5.744], [1.272, 7.04, 7.972], [4.165, 10.283, 11.072], [5.799, 8.831, 5.817], [4.49, 2.604, 11.565], [2.869, 7.014, 5.79], [2.175, 1.415, 11.814], [7.788, 0.97, 8.867], [6.238, 1.427, 8.656], [0.658, 9.84, 6.24], [7.907, 4.351, 10.308], [2.009, 0.063, 5.685], [1.228, 6.227, 10.442], [0.725, 9.852, 7.849], [8.011, 0.498, 10.356], [7.983, 4.857, 15.505], [3.978, 0.544, 7.473], [3.627, 3.347, 6.098], [0.075, 7.275, 10.979], [1.609, 10.196, 13.71], [5.976, 8.555, 7.41], [4.214, 4.76, 5.499], [7.401, 4.099, 7.609], [3.719, 7.878, 11.931], [2.675, 6.102, 13.478], [3.583, 1.76, 9.508], [9.104, 4.756, 11.342], [1.19, 4.708, 9.88], [8.498, 0.554, 11.907], [4.456, 5.284, 11.718], [1.109, 8.523, 8.779], [10.498, 4.056, 10.821], [4.566, 9.791, 5.334], [4.319, 6.324, 5.994], [10.141, 0.596, 11.885], [2.697, 4.122, 10.174], [7.012, 5.093, 21.83], [9.6, 3.34, 22.929], [4.349, 10.342, 22.921], [2.696, 5.353, 17.983], [9.602, 10.339, 22.926], [8.453, 1.593, 23.354], [5.603, 6.841, 21.346], [2.882, 6.842, 21.541], [1.766, 5.093, 21.833], [5.562, 6.634, 19.22], [9.58, 3.251, 17.427], [0.204, 3.348, 19.277], [9.599, 6.838, 22.928], [5.644, 5.096, 23.305], [1.737, 3.485, 17.944], [1.395, 6.918, 17.591], [0.393, 8.595, 23.295], [4.337, 4.92, 19.102], [5.561, 0.532, 14.122], [1.766, 8.593, 21.825], [1.551, 8.597, 19.655], [8.452, 5.093, 23.357], [1.992, 1.863, 15.951], [0.392, 5.088, 23.302], [6.583, 6.342, 17.501], [1.51, 1.622, 19.709], [2.572, 8.675, 17.792], [2.775, 1.663, 18.07], [6.818, 1.594, 19.643], [7.015, 8.588, 21.826], [3.899, 7.251, 18.32], [2.879, 3.345, 21.545], [8.667, 1.493, 15.624], [4.226, 1.602, 19.584], [2.792, 8.662, 15.801], [0.354, 3.335, 21.347], [5.465, 3.208, 19.141], [8.134, 6.839, 21.535], [6.334, 8.579, 19.484], [5.6, 3.351, 21.345], [7.016, 1.593, 21.827], [2.879, 10.343, 21.533], [10.567, 10.334, 19.225], [5.642, 1.594, 23.294], [8.158, 1.562, 17.823], [5.507, 10.504, 19.163], [8.453, 8.586, 23.354], [9.478, 1.662, 19.43], [8.128, 3.344, 21.54], [3.202, 8.596, 23.352], [9.3, 6.646, 17.542], [4.35, 3.344, 22.931], [9.494, 8.58, 19.39], [1.763, 1.592, 21.827], [9.363, 10.458, 17.582], [3.202, 1.591, 23.352], [3.997, 10.225, 17.801], [0.351, 10.344, 21.341], [5.643, 8.593, 23.298], [8.212, 5.011, 17.868], [10.453, 2.324, 15.697], [3.202, 5.096, 23.362], [4.351, 6.843, 22.931], [10.553, 6.874, 19.203], [5.602, 10.338, 21.338], [9.498, 5.003, 19.435], [6.918, 3.345, 17.625], [6.85, 5.019, 19.672], [0.358, 6.838, 21.348], [1.506, 5.235, 19.713], [0.393, 1.588, 23.301], [8.125, 10.34, 21.544], [8.074, 9.699, 12.666], [4.676, 3.286, 14.219], [6.669, 10.685, 17.549], [7.501, 10.739, 14.476], [5.531, 4.548, 15.868], [0.496, 8.05, 12.266], [5.868, 2.167, 13.118], [7.606, 8.881, 15.184], [1.181, 7.818, 14.358], [9.208, 6.39, 11.198], [2.482, 3.84, 14.25], [7.548, 7.639, 13.424], [4.386, 2.807, 17.399], [3.24, 5.068, 16.084], [3.688, 10.694, 15.156], [7.937, 8.565, 17.406], [1.481, 10.446, 17.765], [8.778, 4.518, 12.92], [10.534, 4.246, 15.008]]}, "run_times": ["melt and quench of 2 cells with the learned potential PET-MAD, 64 runs (163 atoms): 2,056 to 5,463 s each on 4 vCPUs (AMD EPYC, Intel Xeon).", "r²SCAN relaxation, 126 runs (163 atoms): 130 to 1,142 s each on 16 vCPUs (AMD EPYC, Intel Xeon).", "HSE06 single point, 4 runs (163 atoms): 418 to 1,018 s each on 16 vCPUs (AMD EPYC, Intel Xeon)."]}